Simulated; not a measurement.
{"formula": "C20H12Cl2N2Pd", "space_group": "P-1", "property": "Bader charges", "method": {"name": "r²SCAN+rVV10, with Bader's analysis of the density", "program": "our DFT code", "known_error": "In our tests on over 100 crystals, our DFT code's and VASP's mean charges of an element differed by 0.01 e in the median, and by about 0.3 e at most, in perchlorates, where our DFT code's match a calculation with all the electrons."}, "notes": ["Sites are numbered by element in the order of the structure's list, and are given only where an element's atoms differ by 0.05 e or more.", "A Bader charge is not an oxidation state: in a salt it's usually smaller, and in an alloy it also counts how the atoms share the space.", "Our own script averages the atoms' charges, and gives any maximum of the density on a bond between two like atoms of a non-metal or metalloid to those atoms.", "The remaining notes are on the crystal's structure and ground state.", "In a crystal of molecules, the gap in r²SCAN+rVV10 was typically 35 to 45% narrower than by G₀W₀ in our tests."], "structure": {"cell": {"a": 7.304, "b": 8.323, "c": 15.015, "alpha": 80.11, "beta": 88.21, "gamma": 69.8}, "sites": [["N", "2i", 0.0296, 0.1361, 0.1905], ["N", "2i", 0.2151, 0.2086, 0.8524], ["H", "2i", 0.0341, 0.5343, 0.6958], ["H", "2i", 0.0399, 0.2719, 0.9596], ["H", "2i", 0.0486, 0.1657, 0.5334], ["H", "2i", 0.1611, 0.4101, 0.5403], ["H", "2i", 0.185, 0.4904, 0.9916], ["H", "2i", 0.2071, 0.9552, 0.43], ["H", "2i", 0.2436, 0.0468, 0.1006], ["H", "2i", 0.257, 0.4776, 0.2206], ["H", "2i", 0.4103, 0.2535, 0.119], ["H", "2i", 0.4359, 0.4452, 0.447], ["H", "2i", 0.4255, 0.6461, 0.2261], ["H", "2i", 0.4565, 0.5321, 0.8986], ["Pd", "2i", 0.0918, 0.0371, 0.8303], ["C", "2i", 0.0316, 0.3744, 0.2591], ["C", "2i", 0.0491, 0.751, 0.7515], ["C", "2i", 0.1559, 0.2989, 0.9199], ["C", "2i", 0.1673, 0.1803, 0.4916], ["C", "2i", 0.1887, 0.1412, 0.1455], ["C", "2i", 0.1957, 0.3797, 0.2119], ["C", "2i", 0.2137, 0.7638, 0.7035], ["C", "2i", 0.2318, 0.3182, 0.496], ["C", "2i", 0.2385, 0.4174, 0.9375], ["C", "2i", 0.2576, 0.0611, 0.4358], ["C", "2i", 0.2779, 0.2597, 0.1552], ["C", "2i", 0.355, 0.7695, 0.6601], ["C", "2i", 0.3624, 0.2303, 0.8], ["C", "2i", 0.3869, 0.3369, 0.4451], ["C", "2i", 0.3909, 0.4398, 0.8852], ["C", "2i", 0.416, 0.0763, 0.3844], ["C", "2i", 0.4249, 0.1303, 0.7311], ["C", "2i", 0.4542, 0.3453, 0.8161], ["C", "2i", 0.4834, 0.2158, 0.3898], ["C", "2i", 0.497, 0.0401, 0.6749], ["Cl", "2i", 0.0765, 0.7741, 0.297], ["Cl", "2i", 0.2494, 0.8524, 0.961]], "relaxed_in": "r²SCAN+rVV10", "starting_structure": "a measured one from the Crystallography Open Database"}, "values": {"mean_charges_e": {"N": -1.24, "H": 0.09, "Pd": 0.77, "C": 0.09, "Cl": -0.58}, "charges_of_unlike_sites_e": {"H1": 0.1, "H2": 0.12, "H3": 0.09, "H4": 0.06, "H5": 0.08, "H6": 0.08, "H7": 0.12, "H8": 0.09, "H9": 0.11, "H10": 0.06, "H11": 0.12, "H12": 0.09, "C1": 0.01, "C2": 0.6, "C3": 0.51, "C4": -0.02, "C5": 0.52, "C6": -0.02, "C7": -0.13, "C8": -0.02, "C9": 0.0, "C10": -0.01, "C11": -0.02, "C12": -0.19, "C13": 0.59, "C14": -0.01, "C15": 0.0, "C16": 0.11, "C17": -0.11, "C18": 0.0, "C19": 0.11, "C20": -0.18}, "mean_basin_volumes_Å3": {"N": 11.5, "H": 6.5, "Pd": 18.8, "C": 10.8, "Cl": 32.7}}, "ground_state": {"method": "r²SCAN+rVV10", "program": "our DFT code", "energy_above_hull_meV_per_atom": 333, "magnetic_order": "none"}, "notes_on_the_results": {"notes": ["The basins leave out 5% of the cell, where the density is under 0.001 electrons per bohr³."]}, "run_times": {"this_property": ["Our DFT code, r²SCAN+rVV10 single point with Bader charges (74 atoms, 60 k-points): 29 s on 16 vCPUs (AMD EPYC)."]}}